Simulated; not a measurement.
{"material": "amorphous Cu₅₈Zr₄₂", "nominal_atomic_percent": {"Cu": 58.0, "Zr": 42.0}, "how_its_cells_were_made": "The learned potential PET-MAD-S 1.6 cooled 6 melts of about 100 atoms (starting temperature 1600 to 2000 K) at 13 to 16 K/ps, with its pressure corrected to DFT's, to 45% of their starting temperature, and then to 300 K in a few ps. VASP, in r²SCAN at one k-point, without spin, then relaxed each glass's atoms and volume at 0 K. So fast a quench leaves more disorder than a real glass has, and the composition may really crystallise or unmix.", "cell": "Number 1 of 6. One cell's values scatter about the glass's.", "atoms_in_the_cell": {"Cu": 58, "Zr": 42}, "structure": {"method": "A learned potential's quench, relaxed in r²SCAN by VASP.", "cubic_cell_side_angstrom": 11.801, "positions_angstrom": {"Cu": [[4.08, 11.45, 1.69], [9.21, 5.14, 9.35], [8.41, 11.19, 1.65], [0.09, 4.13, 5.24], [7.47, 6.76, 9.42], [6.94, 5.29, 5.61], [0.38, 10.77, 0.91], [3.27, 4.71, 10.76], [1.73, 9.34, 11.32], [9.64, 3.53, 0.31], [4.32, 2.0, 2.06], [0.68, 1.56, 4.6], [10.1, 4.53, 6.92], [4.57, 7.72, 4.82], [1.32, 6.22, 10.89], [0.11, 5.33, 3.0], [4.12, 6.95, 2.48], [7.87, 2.66, 10.33], [9.94, 9.81, 0.18], [6.74, 8.71, 8.17], [2.24, 2.22, 6.3], [2.14, 5.92, 1.53], [7.16, 7.98, 5.21], [5.38, 6.09, 10.3], [11.71, 6.69, 5.85], [4.7, 4.41, 8.66], [0.69, 1.12, 8.39], [4.41, 5.3, 4.46], [4.47, 8.54, 9.18], [8.28, 1.32, 8.18], [10.79, 5.53, 11.07], [0.48, 3.38, 7.54], [0.93, 1.65, 10.86], [5.79, 2.07, 8.62], [6.03, 7.03, 0.86], [10.38, 11.64, 8.05], [3.08, 9.73, 4.59], [9.24, 7.35, 11.41], [10.72, 11.07, 5.5], [4.11, 0.59, 7.13], [6.33, 11.02, 0.66], [8.5, 3.37, 5.07], [2.45, 11.75, 11.57], [11.17, 7.67, 3.45], [6.15, 0.3, 3.01], [9.72, 8.63, 5.05], [1.1, 3.98, 9.83], [4.25, 10.04, 11.41], [1.7, 8.2, 9.26], [0.61, 9.08, 4.87], [3.15, 6.35, 8.95], [8.23, 4.06, 2.45], [9.83, 5.76, 1.67], [1.25, 11.18, 3.84], [2.95, 2.63, 0.11], [11.43, 8.06, 10.3], [8.49, 1.23, 3.55], [5.56, 3.55, 10.74]], "Zr": [[2.36, 3.59, 3.65], [7.53, 3.89, 7.81], [8.51, 8.3, 2.03], [2.45, 5.08, 6.68], [5.36, 6.64, 7.25], [2.36, 9.41, 2.07], [7.84, 10.36, 4.15], [5.93, 11.22, 8.88], [0.58, 3.96, 0.68], [4.94, 1.0, 11.19], [3.02, 2.28, 9.0], [10.6, 2.87, 3.04], [3.59, 7.41, 11.62], [6.64, 8.85, 11.0], [2.91, 10.71, 9.09], [9.23, 9.01, 9.39], [8.79, 7.0, 7.13], [7.64, 5.19, 11.72], [8.37, 10.46, 6.95], [2.6, 8.25, 6.83], [10.38, 1.05, 0.67], [11.74, 6.0, 8.52], [6.68, 6.21, 3.2], [6.14, 3.09, 3.78], [4.67, 4.5, 1.28], [5.43, 9.25, 2.64], [3.84, 0.63, 4.36], [10.69, 10.44, 2.96], [5.26, 9.98, 6.19], [11.68, 10.97, 10.12], [1.48, 1.21, 1.97], [6.76, 0.98, 5.93], [1.51, 11.35, 6.47], [8.48, 11.77, 10.47], [10.46, 2.69, 9.55], [9.59, 5.76, 4.42], [11.39, 9.0, 7.35], [7.22, 1.99, 1.12], [11.77, 7.64, 1.02], [10.32, 1.83, 6.28], [4.73, 3.29, 6.24], [2.02, 6.81, 4.06]]}}, "density": {"method": "The volume that VASP's r²SCAN gave after the learned potential's quench.", "known_error": "Against 31 measured amorphous metals it was 3% high on average, and its root-mean-square error in a change was 9%.", "g_per_cm3": 7.59}, "resistivity": {"method": "Calculated by the Kubo–Greenwood formula, in r²SCAN without spin, by our plane-wave PAW DFT code, at 500 eV on a shifted 3×3×3 mesh. The formula's delta function is broadened to a half-width of 0.1 eV at 1/e of its height. The conductivity is averaged over the axes. The structure is VASP's relaxed one, with no thermal motion, so the temperature enters only by the Fermi function. Spin–orbit coupling, localisation beyond the cell, and a real sample's impurities, voids and surfaces are left out.", "known_error": "It narrowly missed our bar on 93 measured amorphous metals with under 40% of Mn, Fe and Co. It was about 10% low on average, and the root-mean-square error of the logarithm was 26% (32% among films), against 53% for one constant. By a split made afterwards, the 71 that are based on transition metals give 21% against 28%, with 83% of clearly different pairs in the right order, where our bar is 85%. All ten that measure over 300 µΩ cm came out at 0.4 to 0.7 of that. Only one of the 93 held nitrogen, and none was a boride or phosphide of an early transition metal.", "at_300_k_microohm_cm": 175.0, "at_other_broadenings_microohm_cm": {"0.05 eV": 186.0, "0.2 eV": 166.0, "0.4 eV": 159.0}, "notes_on_the_results": {"cautions": ["Among the checked alloys that were calculated at 100 to 200 µΩ cm, one constant did as well as this method (22%), so a small difference from another such alloy may not be real."]}}, "density_of_states": {"method": "Our sums over the same levels, in r²SCAN without spin, by our plane-wave PAW DFT code, each broadened by exp(−x²/s²) with s = 0.15 eV, and counting both spins.", "known_error": "It wasn't checked against measurements. A measured Sommerfeld coefficient is larger than the bare one, by the electrons' coupling to vibrations and spins.", "at_the_fermi_level_per_ev_and_atom": 0.72}, "run_times": ["r²SCAN ground state and Kubo–Greenwood sums in our DFT code (100 atoms): 310 s on 16 vCPUs (AMD EPYC)."]}